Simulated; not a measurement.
{"formula": "Li2Nb2SeS3", "space_group": "P3m1", "property": "refractive index and optical absorption", "method": {"name": "r²SCAN by independent particles, moved to HSE06's gap, without excitons, local fields, phonons or spin–orbit coupling", "program": "dft", "known_error": "In our tests on 54 crystals with direct gaps over 1.2 eV, it missed the refractive index measured below the gap by 3% on average, while Abbe numbers were about a quarter too high, and absorption near the edge was often only half the measured."}, "notes": ["The onsets share the error of HSE06's gap. In our tests on 150 semiconductors to which it gave 1 to 4 eV, HSE06 missed the measured gap by 0.3 eV on average, and was up to about 1 eV too narrow in ionic ones."], "structure": {"cell": {"a": 3.406, "c": 13.083}, "sites": [["Li", "1a", 0, 0, 0], ["Li", "1a", 0, 0, 0.4902], ["Nb", "1a", 0, 0, 0.2431], ["Nb", "1a", 0, 0, 0.7324], ["Se", "1b", "1/3", "2/3", 0.8625], ["S", "1b", "1/3", "2/3", 0.6137], ["S", "1c", "2/3", "1/3", 0.1235], ["S", "1c", "2/3", "1/3", 0.3623]], "relaxed_in": "r²SCAN", "starting_structure": "a calculated one from the Open Quantum Materials Database"}, "values": {"refractive_index_at_long_wavelengths": 3.4, "electronic_permittivity": 11.6, "refractive_index_at_589_nm": 4.47, "refractive_index_at_589_nm_by_polarisation": {"across c": 4.99, "along c": 3.25}, "birefringence_at_long_wavelengths": 0.794, "birefringence_at_589_nm": 1.746, "abbe_number": null, "onset_of_direct_absorption_at_1_per_μm_eV": 1.78, "onset_above_band_gap_eV": 0.69, "onset_of_direct_absorption_at_10_per_μm_eV": 1.9, "direct_absorption_at_589_nm_per_μm": 20, "efficiency_of_an_ideal_solar_cell_0.5_μm_thick_by_direct_absorption_percent": 14.8}, "ground_state": {"method": "r²SCAN", "program": "dft", "energy_above_hull_meV_per_atom": 7, "magnetic_order": "none"}, "notes_on_the_results": {"notes": ["Every transition is moved up by 0.25 eV, which makes the least direct gap 1.54 eV, as in HSE06. The band gap in HSE06 is 1.09 eV, and without phonons nothing is absorbed between the two.", "The transition across r²SCAN's least direct gap, at H, is forbidden or nearly so: its Kane energy 2|p|²/m is under 0.01 eV. The first transition at that point whose mean Kane energy is 1 eV or more lies 0.26 eV higher.", "Some polarisation reaches 1 per μm at 1.78 eV, and at 2.02 eV all of them do, a spread of 0.25 eV. By axis, it is first reached at 1.78 eV across c and 2.02 eV along c.", "Up to 9 eV, the mean ε₂, smoothed by 0.1 eV, has peaks of 17 at 2.5 eV, 12 at 5.7 eV and 7.6 at 8.4 eV.", "Light of 589 nm lies above the direct gap, so the index there is the real part of a complex one, which we haven't tested and which can change fast with the wavelength. The mean index doesn't rise from 656 nm to 486, where it is 4.58 and 3.91, so it has no Abbe number.", "Sunlight (AM1.5G) offers 44.4 mA/cm² above the band gap of 1.09 eV, of which a film 500 nm thick on a mirror, with no reflection at its front, absorbs 20.7 by direct transitions. With only the radiative loss of a perfect absorber with that gap, a film's efficiency would be 14.8%. With so indirect a gap a real film also absorbs with a phonon's help, as silicon does, and could be far more efficient.", "The remaining notes are on the crystal's structure and ground state.", "At its size, the gap in r²SCAN is typically 20 to 40% too narrow, by our tests, and can be under half the real one."]}, "run_times": {"this_property": ["HSE06 single point with band energies (8 atoms, 144 k-points, bands at 4 k-points): 37 s on 16 vCPUs (AMD EPYC).", "HSE06 single point (8 atoms, 144 k-points): 12 s on 16 vCPUs (AMD EPYC).", "r²SCAN single point with independent-particle optics (8 atoms, 300 k-points, 71 bands, k·p interpolation between the k-points): 29 s on 4 vCPUs (AMD EPYC).", "r²SCAN single point with independent-particle optics (8 atoms, 300 k-points, 1 k-point for the optics, 22 empty bands): 15 s on 4 vCPUs (AMD EPYC).", "Together these used 16 vCPU-minutes."]}}